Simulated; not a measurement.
{"formula": "Ba2Bi2O5", "space_group": "P2_1/c", "property": "Raman spectrum", "method": {"name": "harmonic modes at Γ, from force constants, Born charges and Raman tensors by perturbation theory in r²SCAN, with Placzek's formula for a powder's areas at 532 nm and 300 K, off resonance", "program": "The DFT code, with our own scripts for the modes, their symmetries and their areas", "known_error": "In our tests on 40 insulators, half of 110 measured Raman lines were met within 1.4%, and nine in ten within 7%; the line of largest area was the one that is measured strongest in 8 of 10 crystals (whose spectra we took from memory), and no efficiency was set against a measured one."}, "notes": ["Strongest means of largest area. Widths aren't calculated, and a narrow line may stand taller.", "Only a few kinds of bond are examined in naming a mode's motion, so it may also stretch others.", "The vibrations are calculated without spin–orbit coupling, which can shift them with such heavy atoms.", "The remaining notes are on the crystal's structure and ground state.", "With spin–orbit coupling a gap in r²SCAN is usually too narrow, so it needn't be nearer the real one than the gap without."], "caution": "Some of these results are doubtful; see the notes after them.", "structure": {"cell": {"a": 7.415, "b": 7.543, "c": 6.167, "beta": 100.4}, "sites": [["Ba", "4e", 0.3664, 0.0759, 0.2243], ["Bi", "4e", 0.1293, 0.6199, 0.2298], ["O", "2a", 0, 0, 0], ["O", "4e", 0.3089, 0.7313, 0.961], ["O", "4e", 0.3138, 0.0874, 0.7567]], "relaxed_in": "r²SCAN", "starting_structure": "a calculated one from the Materials Project"}, "values": {"lines_allowed_by_symmetry": 24, "strongest_line_cm-1": 596, "strongest_line_percent_of_area": 24, "strongest_line_efficiency_1e-9_per_cm_per_sr": 550, "total_efficiency_1e-9_per_cm_per_sr": 2300, "lines": [{"frequency_cm-1": 50, "symmetry": "Bg", "area_percent_of_strongest": 12, "kinetic_energy_and_motion": "Ba 53%, Bi 42%"}, {"frequency_cm-1": 69, "symmetry": "Ag", "area_percent_of_strongest": 60, "kinetic_energy_and_motion": "Bi 57%, Ba 39%"}, {"frequency_cm-1": 77, "symmetry": "Bg", "area_percent_of_strongest": 4, "kinetic_energy_and_motion": "Bi 64%, Ba 31%"}, {"frequency_cm-1": 78, "symmetry": "Ag", "area_percent_of_strongest": 7, "kinetic_energy_and_motion": "Ba 65%, Bi 32%"}, {"frequency_cm-1": 82, "symmetry": "Ag", "area_percent_of_strongest": 2, "kinetic_energy_and_motion": "Ba 49%, Bi 47%"}, {"frequency_cm-1": 103, "symmetry": "Bg", "area_percent_of_strongest": 2, "kinetic_energy_and_motion": "Ba 77%, Bi 21%"}, {"frequency_cm-1": 106, "symmetry": "Ag", "area_percent_of_strongest": 15, "kinetic_energy_and_motion": "Ba 49%, Bi 32%, O 19%"}, {"frequency_cm-1": 108, "symmetry": "Ag", "area_percent_of_strongest": 21, "kinetic_energy_and_motion": "O 43%, Bi 39%, Ba 19%"}, {"frequency_cm-1": 113, "symmetry": "Ag", "area_percent_of_strongest": 10, "kinetic_energy_and_motion": "Bi 51%, Ba 41%"}, {"frequency_cm-1": 121, "symmetry": "Bg", "area_percent_of_strongest": 13, "kinetic_energy_and_motion": "Ba 50%, Bi 46%"}, {"frequency_cm-1": 137, "symmetry": "Bg", "area_percent_of_strongest": 1, "kinetic_energy_and_motion": "Bi 55%, Ba 29%, O 16%"}, {"frequency_cm-1": 141, "symmetry": "Bg", "area_percent_of_strongest": "<1", "kinetic_energy_and_motion": "Ba 53%, Bi 44%"}, {"frequency_cm-1": 147, "symmetry": "Ag", "area_percent_of_strongest": 10, "kinetic_energy_and_motion": "O 44%, Ba 33%, Bi 23%"}, {"frequency_cm-1": 172, "symmetry": "Bg", "area_percent_of_strongest": 16, "kinetic_energy_and_motion": "O 94%"}, {"frequency_cm-1": 236, "symmetry": "Ag", "area_percent_of_strongest": 29, "kinetic_energy_and_motion": "O 95%"}, {"frequency_cm-1": 255, "symmetry": "Bg", "area_percent_of_strongest": 2, "kinetic_energy_and_motion": "O 88%"}, {"frequency_cm-1": 257, "symmetry": "Ag", "area_percent_of_strongest": 15, "kinetic_energy_and_motion": "O 94%"}, {"frequency_cm-1": 311, "symmetry": "Bg", "area_percent_of_strongest": 4, "kinetic_energy_and_motion": "O 99%; stretches Bi–O"}, {"frequency_cm-1": 323, "symmetry": "Ag", "area_percent_of_strongest": 14, "kinetic_energy_and_motion": "O 97%"}, {"frequency_cm-1": 344, "symmetry": "Bg", "area_percent_of_strongest": "<1", "kinetic_energy_and_motion": "O 95%"}, {"frequency_cm-1": 483, "symmetry": "Ag", "area_percent_of_strongest": 60, "kinetic_energy_and_motion": "O 94%; stretches Bi–O"}, {"frequency_cm-1": 501, "symmetry": "Bg", "area_percent_of_strongest": 12, "kinetic_energy_and_motion": "O 94%; stretches Bi–O"}, {"frequency_cm-1": 586, "symmetry": "Bg", "area_percent_of_strongest": "<1", "kinetic_energy_and_motion": "O 96%; stretches Bi–O"}, {"frequency_cm-1": 596, "symmetry": "Ag", "area_percent_of_strongest": 100, "kinetic_energy_and_motion": "O 95%; stretches Bi–O"}], "optical_modes_by_where_symmetry_allows_them": {"Raman": "12Ag + 12Bg", "infrared": "14Au + 13Bu"}, "mean_electronic_permittivity": 4.76}, "ground_state": {"method": "r²SCAN", "program": "dft", "energy_above_hull_meV_per_atom": 0, "magnetic_order": "none"}, "notes_on_the_results": {"notes": ["In the vibration at 596 cm⁻¹, with the largest move of an atom taken as 0.1 Å, the first-order changes of length include 0.00 to +0.11 Å for Bi–O (2.06 to 2.45 Å long, and changing most at 2.06) and −0.08 to 0.00 Å for Ba–O (2.58 to 3.05 Å long, and changing most at 2.58).", "With a least direct gap of only 2.41 eV in r²SCAN, the Raman strengths are rough, and in our test a gap of 1.2 eV gave ZnO the wrong strongest line. They grow fast as a gap narrows, so any error in the gap shows in them, and a laser of 2.33 eV that is near the real gap, or above it, gives other strengths, by resonance.", "A separate calculation of its harmonic spectrum, by frozen waves, found no imaginary mode at its own wavevectors.", "The remaining notes are on the crystal's structure and ground state.", "Learned potentials relaxed some other structures of this formula and put them higher, and DFT didn't calculate them, so one may still be lower.", "Without spin–orbit coupling, a wide gap in r²SCAN of an oxide of Bi is typically within about 10% of the measured edge of absorption."]}, "run_times": {"this_property": ["r²SCAN DFPT Γ-point phonons, permittivity and Born charges with their ground state (18 atoms, 48 k-points, further k-points of its own for the field's response): 74 s on 16 vCPUs (AMD EPYC).", "r²SCAN DFPT Γ-point phonons with their ground state (18 atoms, 160 k-points): 1.9 min on 16 vCPUs (AMD EPYC).", "r²SCAN DFPT Raman tensors and χ⁽²⁾ with their ground state (18 atoms, 36 k-points, further k-points of its own for the field's response): 2.7 min on 16 vCPUs (AMD EPYC).", "Together these used 94 vCPU-minutes."]}}